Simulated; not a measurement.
{"subject": "A step of wet etching: the Si–Si bond of SiH(OSiH₃)(SiH₃)–SiH₃, attacked in water by H₃O⁺ (hydrolysis), with 3 further water molecules", "context": "The cluster is a free molecule that stands for one site of silicon's native oxide, with no lattice to hold it. The etchant is met in acid baths. Clusters and etchants are crossed systematically, so this needn't be a workable etch, and one step's rate isn't a film's etch rate.", "cluster_smiles": "[SiH3]O[SiH:1]([SiH3])[SiH3:2]", "etchant_smiles": "[OH3+:3]", "numbered_atoms": "1 is the centre, 2 leaves it, and 3 or an atom like it attacks. Protons on N, O, S and halogens are free to move, so the names are of the starting forms.", "total_charge": 1, "method": {"search": "A learned potential (OrbMol-v2), with a correction for the solvent that we fitted to DFT, searched at random for the complexes, intermediates and saddles, with protons passing directly or by way of the other molecules. It kept only paths on which the named etchant breaks the named bond, though a water may bind the centre too, and which leave the cluster's other bonds whole. So an attack by another of the molecules, on another bond or on a capping group may be faster. Most of that search ran on a quicker network that we taught to copy the potential, which then refined the lowest. All structures are closed shells, so no path by way of radicals, or of the solid's own electrons and holes, was searched.", "structures_and_vibrations": "B3LYP-D4 in PySCF, in a C-PCM continuum of water with SMD's radii (but at least 2 Å for metals), then converged the lowest candidates, followed each saddle downhill to both its ends by relaxations in short steps, and gave the vibrations, by differences of its forces. Its basis is def2-SVP on H to F, and def2-TZVP on heavier atoms without the main groups' f functions, with diffuse functions on N, chalcogens and halogens. Every structure, vibration and energy here is from DFT or beyond. ", "energies": "Final energies are single points by PySCF, in the def2-TZVPD basis with density fitting, in SMD's continuum of water at 25 °C, with SMD18's radii for Br and I and at least 2 Å for each metal. Elements past Kr have def2's scalar-relativistic core potentials, and there is no other relativity, no spin–orbit coupling and no counterpoise correction. The second continuum is C-PCM, with 1.2 times the van der Waals radii (1.32 Å for H, and at least 2.4 Å for metals) and no surface tensions. The values in a vacuum are on the same structures. There most ions with two or more negative charges don't bind their last electrons, which only the basis holds in. CCSD(T) is a composite estimate of its basis limit in a vacuum, with ωB97M-V's solvation energy added: Hartree–Fock in quadruple zeta, MP2's correlation extrapolated from triple and quadruple zeta (both by PySCF), and Psi4's DLPNO-CCSD(T) less its local MP2 in triple zeta, with its normal cut-offs, but for a tight one on pairs and looser ones on triples. The bases are jun-cc-pV(n+d)Z for H, B to F and Al to Cl, cc-pwCVnZ for the d block, and aug-cc-pwCVnZ less its highest diffuse shell for the heavier p block, with core potentials from Cu on. The d block's outer cores and the heavier p block's d shells are correlated, and other cores are frozen. On 14 small reactions of ours, the local approximation was 0.014 eV (0.6% of their mean size) from canonical CCSD(T) on average, and at most 0.04 eV (3%), and bound every complex a little too weakly.", "charges_and_bond_orders": "Charges, Wiberg's bond orders (both in intrinsic atomic orbitals) and frontier levels are ωB97M-V's in SMD. Atoms are numbered by their lines in that point's own structure, and angles are in degrees.", "free_energies": "A free energy adds to each method's energy the zero-point and thermal terms of a rigid rotor and harmonic oscillator, with Grimme's free-rotor entropy for soft modes, at 1 mol/L. Each state is the lowest arrangement that was found for it, with no symmetry number or entropy of conformers, so values are for one bond. Changes of conformer and of hydrogen bonds, the moves of protons away from an intermediate's centre or within the reactants' and products' complexes, and a metal's uptake of water are all taken to be fast.", "barriers_and_rates": "The barrier is the largest rise in free energy along the path, from the separate reactants, their complex, or any intermediate that is reached before that rise's top. B3LYP-D4, with estimated thermal terms, judges which minima off the path are so reached. But where such a minimum seemed deep enough to raise the barrier, and its way in lay within about 30 kJ/mol of that top, ωB97M-V at 25 °C settles it for all methods. Every method's barrier is along the path that is lowest by ωB97M-V, which needn't be its own lowest. Rates are Eyring's, with no tunnelling or recrossing. The continuum is that of pure water at 25 °C at every temperature, which is a rough stand-in for a hot or concentrated bath, and its own entropy is counted in the energy. Bringing molecules together costs a gas's entropy here, so a barrier from the separate reactants probably grows too fast with temperature, by roughly 15 kJ/mol in 100 K, and these rates give no reliable activation energy."}, "known_errors": "These calculations missed their check against measurements, in every method. On 31 measured rates of molecules in water, ωB97M-V's barriers are 13 kJ/mol (17%) off on average, which is over a hundredfold in rate. It orders 49 of 53 clearly different pairs of molecules' rates rightly, but its differences are about as far off as the measured ones are large. Against 19 etch rates of Si, Ge and their compounds, each taken as one site's barrier, it's 27 kJ/mol (30%) off, and orders only 16 of 21 clear pairs rightly, so it doesn't predict selectivities. Its 22 activation energies are 30 kJ/mol (51%) too low on average. No molecule tested an oxidation, fluoride's attack on Si, or any bond of Si or Ge but Si–O, and nothing tested HfO₂, ZrO₂, a low-k film or any III–V compound but AlN. For Si–Si and Si–H bonds, ωB97M-V's barriers are 4 kJ/mol (5%) off on average against five etch rates of silicon, in baths with no oxidant. H₃O⁺ has to stay beside the bond, and one of its own few waters attacks, so its barrier is probably higher than in a bath. Water's own path also runs in such a bath, so a barrier above water's doesn't mean that this etchant slows the step. In our own tests, three new searches in place of the one, with an earlier and less thorough way of following them up, moved 102 barriers by 4 kJ/mol (6%) on average, 13 of them by over 10, and by at most 26. Converging and vibrating the structures again in a triple-zeta basis on every atom moved 21 smaller cases' barriers by 1.2 kJ/mol (1.4%) on average, and by at most 4. The forces leave out the grid's response. Adding it, on a finer grid, moved 34 structures' free energies by 0.3 kJ/mol on average (0.4% of a typical barrier), and by at most 3.", "separate_reactants": {"about": "The zero of every level is the cluster alone at 1 mol/L, and the etchant together with its waters at 1 mol/L, each in the continuum.", "cluster": {"centre": "Si3", "centre's_charge": 0.69, "centre's_neighbours": [{"atoms": "Si3–Si5", "group": "SiH₃, which leaves", "length_ang": 2.353, "bond_order": 0.96, "charge": 0.36}, {"atoms": "Si3–O2", "group": "O(Si)", "length_ang": 1.66, "bond_order": 0.72, "charge": -1.01, "hydrogen_bonds_accepted": 0, "angle_from_the_leaving_atom": 110}, {"atoms": "Si3–Si4", "group": "SiH₃", "length_ang": 2.354, "bond_order": 0.96, "charge": 0.35, "angle_from_the_leaving_atom": 111}, {"atoms": "Si3–H9", "group": "H", "length_ang": 1.487, "bond_order": 0.92, "charge": -0.14, "angle_from_the_leaving_atom": 110}], "highest_filled_eV": -9.36, "lowest_empty_eV": 0.817}, "etchant_with_its_waters": {"molecules": "H₃O⁺ + 3 H₂O", "highest_filled_eV": -12.24, "imaginary_modes_counted_as_real_per_cm": ["30i"]}}, "mechanism": "direct: no adduct of the new group was found to lie on the path", "lowest_path_found": [{"point": "the reactants' complex", "molecules": "Si₄H₁₀O + H₃O⁺ + 3 H₂O", "free_energy_at_25_C_kJ_per_mol": {"ωB97M-V": 42.3, "PBE0-D3(BJ)": 36.9, "r²SCAN-D4": 39.7, "LC-ωPBE-D3(BJ)": 42.5, "CCSD(T)": 44.2, "ωB97M-V in C-PCM": 47.9}, "energy_without_thermal_terms_by_ωB97M-V_kJ_per_mol": -24.8, "centre": "Si3", "centre's_charge": 0.64, "centre's_neighbours": [{"atoms": "Si3–Si5", "group": "SiH₃, which leaves", "length_ang": 2.35, "bond_order": 0.98, "charge": 0.39}, {"atoms": "Si3–O2", "group": "O(Si)", "length_ang": 1.69, "bond_order": 0.68, "charge": -0.98, "hydrogen_bonds_accepted": 1, "angle_from_the_leaving_atom": 109}, {"atoms": "Si3–Si4", "group": "SiH₃", "length_ang": 2.351, "bond_order": 0.97, "charge": 0.38, "angle_from_the_leaving_atom": 113}, {"atoms": "Si3–H13", "group": "H", "length_ang": 1.49, "bond_order": 0.92, "charge": -0.13, "angle_from_the_leaving_atom": 110}]}, {"point": "saddle 1", "what": "Between the two ends of its descents, Si3–O8 forms, Si3–Si5 breaks, H25 moves from O8 to O7 and H28 moves from O9 to Si5.", "unstable_mode_per_cm": "227i", "that_mode_mostly_changes": ["Si5–H28", "Si3–Si5", "O7–H25"], "free_energy_at_25_C_kJ_per_mol": {"ωB97M-V": 163.1, "PBE0-D3(BJ)": 161.0, "r²SCAN-D4": 156.1, "LC-ωPBE-D3(BJ)": 172.3, "CCSD(T)": 180.2, "ωB97M-V in C-PCM": 175.8}, "energy_without_thermal_terms_by_ωB97M-V_kJ_per_mol": 98.1, "centre": "Si3", "centre's_charge": 1.06, "centre's_neighbours": [{"atoms": "Si3–Si5", "group": "SiH₃, which leaves", "length_ang": 3.124, "bond_order": 0.25, "charge": -0.12}, {"atoms": "Si3–O2", "group": "O(Si)", "length_ang": 1.636, "bond_order": 0.74, "charge": -1.0, "hydrogen_bonds_accepted": 0, "angle_from_the_leaving_atom": 89}, {"atoms": "Si3–Si4", "group": "SiH₃", "length_ang": 2.344, "bond_order": 0.94, "charge": 0.38, "angle_from_the_leaving_atom": 79}, {"atoms": "Si3–O8", "group": "OH₂", "length_ang": 1.807, "bond_order": 0.5, "charge": -0.71, "hydrogen_bonds_accepted": 0, "angle_from_the_leaving_atom": 172}, {"atoms": "Si3–H13", "group": "H", "length_ang": 1.469, "bond_order": 0.89, "charge": -0.15, "angle_from_the_leaving_atom": 82}], "other_changing_bonds": [{"atoms": "Si5–H28", "length_ang": 2.114, "bond_order": 0.25}, {"atoms": "O7–H25", "length_ang": 1.38, "bond_order": 0.28}, {"atoms": "O8–H25", "length_ang": 1.086, "bond_order": 0.55}, {"atoms": "O9–H28", "length_ang": 1.074, "bond_order": 0.59}]}, {"point": "the products' complex", "molecules": "Si₃H₈O₂ + SiH₄ + H₃O⁺ + 2 H₂O", "energy_without_thermal_terms_by_ωB97M-V_kJ_per_mol": -110.8, "centre": "Si3", "centre's_charge": 1.23, "centre's_neighbours": [{"atoms": "Si3–Si5", "group": "SiH₄, which leaves", "length_ang": 4.282, "bond_order": 0, "charge": 0.57}, {"atoms": "Si3–O2", "group": "O(Si)", "length_ang": 1.64, "bond_order": 0.73, "charge": -1.01, "hydrogen_bonds_accepted": 0}, {"atoms": "Si3–Si4", "group": "SiH₃", "length_ang": 2.349, "bond_order": 0.94, "charge": 0.33}, {"atoms": "Si3–O7", "group": "OH", "length_ang": 1.658, "bond_order": 0.73, "charge": -0.86, "hydrogen_bonds_accepted": 1}, {"atoms": "Si3–H13", "group": "H", "length_ang": 1.483, "bond_order": 0.87, "charge": -0.19}]}], "barrier": {"range_over_the_methods_kJ_per_mol": 24.1, "that_range_as_percent_of_ωB97M-V's_barrier": 15, "by_ωB97M-V_it_runs": "from the separate reactants to saddle 1", "its_parts_by_ωB97M-V_kJ_per_mol": {"energy_in_a_vacuum": 150.8, "the_continuum": -52.7, "zero_point_energy": 3.4, "thermal_enthalpy": -6.0, "minus_T_times_entropy": 67.6}, "the_same_rise_by_the_structures'_B3LYP-D4_kJ_per_mol": 179.3}, "rates": [{"celsius": 25, "barrier_by_ωB97M-V_kJ_per_mol": 163.1, "log10_of_the_rate_per_second_with_1_mol_per_L_of_etchant": {"ωB97M-V": -15.8, "PBE0-D3(BJ)": -15.4, "r²SCAN-D4": -14.6, "LC-ωPBE-D3(BJ)": -17.4, "CCSD(T)": -18.8, "ωB97M-V in C-PCM": -18.0}, "log10_of_the_dilute_rate_constant_from_the_separate_reactants_by_ωB97M-V_L_per_mol_s": -15.8}, {"celsius": 80, "barrier_by_ωB97M-V_kJ_per_mol": 174.8, "log10_of_the_rate_per_second_with_1_mol_per_L_of_etchant": {"ωB97M-V": -13.0, "PBE0-D3(BJ)": -12.7, "r²SCAN-D4": -12.0, "LC-ωPBE-D3(BJ)": -14.4, "CCSD(T)": -15.5, "ωB97M-V in C-PCM": -14.9}}, {"celsius": 160, "barrier_by_ωB97M-V_kJ_per_mol": 191.6, "log10_of_the_rate_per_second_with_1_mol_per_L_of_etchant": {"ωB97M-V": -10.1, "PBE0-D3(BJ)": -9.9, "r²SCAN-D4": -9.3, "LC-ωPBE-D3(BJ)": -11.3, "CCSD(T)": -12.2, "ωB97M-V in C-PCM": -11.7}}], "another_path": {"mechanism": "associative: the centre takes a new group, and the bond breaks afterwards", "points": ["the reactants' complex", {"point": "saddle 2", "what": "Between the two ends of its descents, Si3–O9 forms and H27 moves from O9 to O6.", "unstable_mode_per_cm": "492i", "that_mode_mostly_changes": ["O6–H27", "O9–H27"], "free_energy_at_25_C_kJ_per_mol": {"ωB97M-V": 154.6, "PBE0-D3(BJ)": 150.2, "r²SCAN-D4": 145.3, "LC-ωPBE-D3(BJ)": 159.8, "CCSD(T)": 169.0, "ωB97M-V in C-PCM": 183.7}, "energy_without_thermal_terms_by_ωB97M-V_kJ_per_mol": 87.1, "note": "By ωB97M-V, with the thermal terms, it lies under a neighbouring minimum, and so is no barrier from that side.", "centre": "Si3", "centre's_charge": 0.85, "centre's_neighbours": [{"atoms": "Si3–Si5", "group": "SiH₃, which leaves", "length_ang": 2.485, "bond_order": 0.8, "charge": 0.18}, {"atoms": "Si3–O2", "group": "O(Si)", "length_ang": 1.744, "bond_order": 0.53, "charge": -1.05, "hydrogen_bonds_accepted": 0, "angle_from_the_leaving_atom": 171}, {"atoms": "Si3–Si4", "group": "SiH₃", "length_ang": 2.366, "bond_order": 0.93, "charge": 0.29, "angle_from_the_leaving_atom": 89}, {"atoms": "Si3–O9", "group": "OH₂", "length_ang": 1.864, "bond_order": 0.47, "charge": -0.71, "hydrogen_bonds_accepted": 1, "angle_from_the_leaving_atom": 87}, {"atoms": "Si3–H13", "group": "H", "length_ang": 1.493, "bond_order": 0.87, "charge": -0.18, "angle_from_the_leaving_atom": 90}], "other_changing_bonds": [{"atoms": "O6–H27", "length_ang": 1.237, "bond_order": 0.39}, {"atoms": "O9–H27", "length_ang": 1.185, "bond_order": 0.44}]}, {"point": "intermediate 1", "what": "an adduct", "molecules": "Si₄H₁₁O₂⁻ + 2 H₃O⁺ + H₂O", "free_energy_at_25_C_kJ_per_mol": {"ωB97M-V": 154.8, "PBE0-D3(BJ)": 151.5, "r²SCAN-D4": 146.7, "LC-ωPBE-D3(BJ)": 161.8, "CCSD(T)": 167.4, "ωB97M-V in C-PCM": 188.4}, "energy_without_thermal_terms_by_ωB97M-V_kJ_per_mol": 78.7, "centre": "Si3", "centre's_charge": 0.85, "centre's_neighbours": [{"atoms": "Si3–Si5", "group": "SiH₃, which leaves", "length_ang": 2.476, "bond_order": 0.8, "charge": 0.17}, {"atoms": "Si3–O2", "group": "O(Si)", "length_ang": 1.773, "bond_order": 0.48, "charge": -1.05, "hydrogen_bonds_accepted": 0, "angle_from_the_leaving_atom": 175}, {"atoms": "Si3–Si4", "group": "SiH₃", "length_ang": 2.36, "bond_order": 0.92, "charge": 0.31, "angle_from_the_leaving_atom": 93}, {"atoms": "Si3–O9", "group": "OH", "length_ang": 1.798, "bond_order": 0.53, "charge": -0.77, "hydrogen_bonds_accepted": 2, "angle_from_the_leaving_atom": 91}, {"atoms": "Si3–H13", "group": "H", "length_ang": 1.504, "bond_order": 0.85, "charge": -0.19, "angle_from_the_leaving_atom": 88}]}, {"point": "saddle 3", "what": "Between the two ends of its descents, Si3–Si5 breaks, H27 moves from O6 to O9 and H28 moves from O9 to Si5.", "unstable_mode_per_cm": "74i", "that_mode_mostly_changes": ["Si3–Si5", "Si5–H28"], "free_energy_at_25_C_kJ_per_mol": {"ωB97M-V": 171.3, "PBE0-D3(BJ)": 171.5, "r²SCAN-D4": 171.6, "LC-ωPBE-D3(BJ)": 187.3, "CCSD(T)": 187.1, "ωB97M-V in C-PCM": 211.5}, "energy_without_thermal_terms_by_ωB97M-V_kJ_per_mol": 94.5, "centre": "Si3", "centre's_charge": 1.11, "centre's_neighbours": [{"atoms": "Si3–Si5", "group": "SiH₃, which leaves", "length_ang": 3.22, "bond_order": 0.24, "charge": -0.22}, {"atoms": "Si3–O2", "group": "O(Si)", "length_ang": 1.663, "bond_order": 0.68, "charge": -1.01, "hydrogen_bonds_accepted": 0, "angle_from_the_leaving_atom": 175}, {"atoms": "Si3–Si4", "group": "SiH₃", "length_ang": 2.332, "bond_order": 0.95, "charge": 0.33, "angle_from_the_leaving_atom": 75}, {"atoms": "Si3–O9", "group": "OH", "length_ang": 1.726, "bond_order": 0.6, "charge": -0.81, "hydrogen_bonds_accepted": 2, "angle_from_the_leaving_atom": 78}, {"atoms": "Si3–H13", "group": "H", "length_ang": 1.474, "bond_order": 0.89, "charge": -0.16, "angle_from_the_leaving_atom": 75}], "other_changing_bonds": [{"atoms": "Si5–H28", "length_ang": 2.547, "bond_order": 0.06}, {"atoms": "O6–H27", "length_ang": 1.028, "bond_order": 0.64}, {"atoms": "O9–H27", "length_ang": 1.55, "bond_order": 0.17}]}, "the products' complex"], "barrier_at_25_C_kJ_per_mol": {"ωB97M-V": 171.3, "PBE0-D3(BJ)": 171.5, "r²SCAN-D4": 171.6, "LC-ωPBE-D3(BJ)": 187.3, "CCSD(T)": 187.1, "ωB97M-V in C-PCM": 211.5}}, "net_reaction": {"about": "That bond's reaction with the neutral reagent, between separate molecules in the continuum with no explicit water, each at 1 mol/L but for water, which is pure. Against eight measured equilibria, ωB97M-V's net reactions are 28 kJ/mol (109%) too favourable for the four in which HF replaces a borate's OH, and 6 (47%) off on average for the rest.", "smiles": "O + [SiH3]O[SiH]([SiH3])[SiH3] >> O[SiH]([SiH3])O[SiH3] + [SiH4]", "free_energy_at_25_C_kJ_per_mol": {"ωB97M-V": -109.8, "PBE0-D3(BJ)": -87.8, "r²SCAN-D4": -102.6, "LC-ωPBE-D3(BJ)": -94.9, "CCSD(T)": -103.9, "ωB97M-V in C-PCM": -113.9}, "energy_without_thermal_terms_by_ωB97M-V_kJ_per_mol": -95.8}, "other_saddles_or_held_points": {"about": "These are the structures' own B3LYP-D4 energies, with no thermal terms, above the reactants' complex. None is on the paths above.", "list": [{"between": ["the reactants' complex", "an adduct"], "is_a_saddle": true, "energy_kJ_per_mol": 45.7, "changing_bonds_ang": ["O–Si 1.88", "O–H 1.13", "Si–O 2.16", "O–H 1.31"]}, {"between": ["an adduct", "a side reaction's product"], "is_a_saddle": true, "energy_kJ_per_mol": 47.5, "changing_bonds_ang": ["O–Si 2.47", "O–H 1.28", "O–H 1.15"]}, {"between": ["the products' complex", "an adduct"], "is_a_saddle": true, "energy_kJ_per_mol": 149.6, "changing_bonds_ang": ["Si–Si 3.31", "Si–H 2.41", "O–H 1.09", "O–H 1.37"]}, {"between": ["the reactants' complex", "an intermediate with the bond broken and a new group on the centre"], "is_a_saddle": true, "energy_kJ_per_mol": 154.2, "changing_bonds_ang": ["Si–Si 3.21"]}]}, "starts_in_the_search": 8561, "series": ["SiH–SiH₃, with SiH₃ or OSiH₃ on the centre, in which what changes is the number of OSiH₃ groups on the centre", "SiH(OSiH₃)(SiH₃)–SiH₃ with each etchant"], "structures_ang": {"the separate cluster": ["Si -1.988 0.115 1.607", "O -0.361 0.259 1.408", "Si 0.910 0.146 0.347", "Si 0.977 -1.999 -0.621", "Si 0.717 1.803 -1.314", "H -2.421 -1.257 1.243", "H -2.692 1.095 0.742", "H -2.300 0.384 3.029", "H 2.152 0.371 1.133", "H 2.162 -2.101 -1.514", "H 1.068 -3.056 0.421", "H -0.248 -2.240 -1.430", "H 0.690 3.165 -0.717", "H -0.537 1.604 -2.089", "H 1.871 1.711 -2.247"], "the reactants' complex": ["Si -3.015 0.788 -1.828", "O -1.768 0.652 -0.723", "Si -1.631 1.120 0.896", "Si -0.378 3.106 1.005", "Si -0.673 -0.640 2.123", "O 0.429 -0.499 -1.763", "O 2.971 -2.013 0.579", "O 0.717 -2.821 -0.795", "O 2.530 0.405 -0.679", "H -2.525 0.192 -3.088", "H -3.351 2.219 -2.015", "H -4.197 0.055 -1.320", "H -3.014 1.376 1.387", "H 1.021 2.855 0.569", "H -0.360 3.600 2.407", "H -0.973 4.149 0.128", "H 0.764 -0.795 1.788", "H -1.381 -1.916 1.845", "H -0.797 -0.317 3.570", "H 3.823 -2.456 0.433", "H 2.357 1.112 -0.036", "H -0.388 -0.073 -1.382", "H 2.782 -0.388 -0.146", "H 2.847 -2.009 1.542", "H 1.552 -2.675 -0.287", "H 0.923 -3.507 -1.450", "H 0.474 -1.480 -1.420", "H 1.261 -0.038 -1.339"], "saddle 1": ["Si -0.156 -1.679 1.914", "O -0.109 -1.133 0.356", "Si 0.697 -0.256 -0.765", "Si 2.993 -0.664 -1.001", "Si 1.842 1.524 1.532", "O -2.888 0.524 -0.192", "O -2.273 -0.535 -2.694", "O 0.081 -1.101 -2.240", "O -1.236 2.021 1.090", "H 1.181 -2.166 2.322", "H -1.133 -2.791 1.948", "H -0.599 -0.595 2.820", "H 0.080 1.016 -1.162", "H 3.608 0.457 -1.752", "H 3.660 -0.833 0.310", "H 3.142 -1.918 -1.787", "H 3.030 1.949 0.705", "H 1.699 2.726 2.442", "H 2.465 0.526 2.473", "H -3.738 0.996 -0.216", "H -1.878 1.391 0.581", "H -2.361 0.131 -3.395", "H -3.064 -0.283 0.323", "H -2.585 -0.101 -1.862", "H -0.951 -0.878 -2.498", "H 0.243 -2.053 -2.365", "H -1.529 2.051 2.021", "H -0.220 1.673 1.092"], "the products' complex": ["Si -1.508 -1.161 -2.977", "O -1.281 -1.539 -1.390", "Si -0.296 -1.976 -0.155", "Si 1.815 -2.651 -0.933", "Si -0.032 2.160 -1.232", "O 1.960 0.611 1.789", "O -0.019 -0.681 0.843", "O -1.775 0.876 2.116", "O 0.478 2.221 2.951", "H -2.535 -2.069 -3.538", "H -0.233 -1.324 -3.717", "H -1.973 0.241 -3.082", "H -1.024 -3.018 0.609", "H 2.667 -3.077 0.208", "H 2.481 -1.524 -1.638", "H 1.668 -3.790 -1.876", "H 0.618 0.960 -1.809", "H -1.363 1.806 -0.687", "H 0.819 2.715 -0.153", "H -2.367 1.341 1.502", "H 1.251 0.005 1.361", "H 1.387 1.349 2.318", "H 2.457 0.079 2.437", "H -0.196 3.182 -2.297", "H -2.353 0.495 2.796", "H -0.760 -0.195 1.298", "H -0.407 1.856 2.702", "H 0.519 3.108 2.557"], "saddle 2": ["Si -0.683 2.008 1.469", "O -1.308 0.867 0.492", "Si -1.451 -0.838 0.157", "Si -0.930 -1.580 2.342", "Si -1.397 -3.201 -0.608", "O 0.051 1.664 -2.240", "O 2.262 0.002 -0.119", "O 2.377 2.374 -0.987", "O -0.162 -0.480 -1.141", "H -0.240 3.177 0.665", "H -1.695 2.479 2.452", "H 0.491 1.494 2.226", "H -2.889 -0.747 -0.234", "H 0.529 -1.886 2.417", "H -1.225 -0.632 3.457", "H -1.646 -2.855 2.632", "H -2.669 -3.856 -0.162", "H -1.344 -3.430 -2.093", "H -0.307 -4.081 -0.071", "H 2.395 0.981 -0.452", "H 0.858 2.078 -1.840", "H -0.693 2.263 -2.054", "H 2.967 -0.561 -0.491", "H 1.381 -0.309 -0.489", "H 2.340 3.056 -0.294", "H 3.146 2.594 -1.541", "H -0.114 0.581 -1.667", "H -0.045 -1.162 -1.825"], "intermediate 1": ["Si -1.069 2.069 1.280", "O -0.402 0.660 0.817", "Si -1.032 -0.892 0.234", "Si -0.496 -1.923 2.288", "Si -1.824 -3.002 -0.788", "O 0.361 1.462 -2.324", "O 2.536 0.017 -0.151", "O 2.257 2.495 -0.885", "O 0.255 -0.720 -1.010", "H -1.846 1.935 2.545", "H 0.014 3.062 1.507", "H -1.991 2.615 0.244", "H -2.417 -0.346 0.024", "H 0.985 -2.120 2.319", "H -0.836 -1.113 3.495", "H -1.104 -3.272 2.479", "H -3.049 -3.399 -0.017", "H -2.289 -2.944 -2.217", "H -0.949 -4.224 -0.750", "H 2.525 1.015 -0.348", "H 1.061 1.990 -1.806", "H -0.480 1.955 -2.300", "H 1.613 -0.346 -0.462", "H 2.601 -0.100 0.816", "H 2.999 2.908 -1.360", "H 1.993 3.127 -0.193", "H 0.241 0.564 -1.818", "H 0.346 -1.469 -1.621"], "saddle 3": ["Si -0.704 2.222 1.625", "O -1.399 1.031 0.734", "Si -1.368 -0.558 0.244", "Si -0.998 -1.917 2.103", "Si -1.208 -3.542 -0.956", "O 0.285 1.549 -2.389", "O 2.336 0.253 0.057", "O 2.261 2.576 -1.061", "O -0.005 -0.460 -0.811", "H -0.024 3.186 0.726", "H -1.757 2.926 2.393", "H 0.295 1.646 2.562", "H -2.624 -0.725 -0.510", "H 0.398 -2.425 2.098", "H -1.186 -1.154 3.375", "H -1.946 -3.060 2.126", "H -2.680 -3.890 -0.805", "H -1.016 -4.018 -2.391", "H -0.612 -4.747 -0.246", "H 2.398 1.207 -0.305", "H 1.043 2.055 -1.931", "H -0.510 2.115 -2.381", "H 1.421 -0.104 -0.226", "H 2.367 0.286 1.033", "H 2.012 3.316 -0.479", "H 3.049 2.865 -1.554", "H 0.100 0.720 -1.810", "H 0.070 -1.355 -1.222"]}, "run_times": ["search by a learned potential (OrbMol-v2) plus a model of solvation (28 atoms): 950 s on 32 vCPUs (AMD EPYC).", "convergence of saddles, with the descents to their ends, by B3LYP-D4 in C-PCM water, in PySCF, 10 runs (28 atoms): 142 to 1,111 s each on 8 vCPUs (AMD EPYC, Intel Xeon).", "relaxation of the lowest candidates by B3LYP-D4 in C-PCM water, in PySCF, 3 runs (28 atoms): 461 to 494 s each on 8 vCPUs (AMD EPYC).", "vibrations by B3LYP-D4 in C-PCM water, in PySCF, 7 runs (15 to 28 atoms): 179 to 1,310 s each on 16 vCPUs (AMD EPYC, Intel Xeon).", "search by a learned potential (OrbMol-v2) plus a model of solvation, 3 runs (13 to 15 atoms): 121 to 310 s each on 16 vCPUs (AMD EPYC).", "relaxation of the lowest candidates by B3LYP-D4 in C-PCM water, in PySCF, 5 runs (3 to 15 atoms): 15 to 197 s each on 4 vCPUs (AMD EPYC).", "vibrations by B3LYP-D4 in C-PCM water, in PySCF, 4 runs (3 to 13 atoms): 7 to 256 s each on 4 vCPUs (AMD EPYC, Intel Xeon).", "search by a learned potential (OrbMol-v2) plus a model of solvation, 2 runs (3 to 5 atoms): 10 to 16 s each on 4 vCPUs (AMD EPYC).", "def2-TZVPD single points in PySCF, in four functionals in SMD water, and in ωB97M-V also in C-PCM and a vacuum, 11 runs (3 to 28 atoms): 18 to 945 s each on 4 vCPUs (AMD EPYC)."]}